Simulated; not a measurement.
{"fragment": "C", "formula": "C", "face": "PtSi(011)", "about": "Part of a network of reactions for the thermal atomic layer deposition of PtSi on itself. The slab was cut from the crystal at rev-vdW-DF2's lattice (a = 5.657, b = 3.626, c = 5.967 Å), and is 8.2 Å thick, with its lowest 50% of atoms held and Si outermost. In rev-vdW-DF2 it had the lowest surface energy of 37 endings of 9 low-index faces that aren't polar, each in its smallest cell, at chemical potentials midway between those of the film's equilibria with its two neighbouring solids. In rev-vdW-DF2's tests of this slab with Cl, CO and an adatom, a finer k-mesh than the energies' moved an energy of adsorption by up to 0.02 eV (1.4%), and more held layers by 0.11 eV (9.7%), where the percentages are of those energies' mean size.", "method": "Plane-wave PAW DFT. rev-vdW-DF2 made the structures and vibrations, from starts that learned potentials proposed, and r²SCAN+rVV10, optB88-vdW and RPBE are single points on those structures. optB88-vdW is close kin to rev-vdW-DF2, so their agreement shows little, and RPBE has no dispersion, so it binds large fragments too weakly. A star marks what is adsorbed. Each fragment is alone in its cell on a clean face, where a film that grows is crowded and rough. Energies are electronic, with no zero-point energy unless they say so. The slab is Pt48Si48, with its lowest 48 atoms held, in a cell of 1.58 nm² by 22.5 Å, with a dipole correction. Its k-mesh is 2×2 shifted for structures and 2×2 shifted for energies, which are extrapolated from a Gaussian smearing of 0.2 eV. Each energy had a search for lower electronic states. rev-vdW-DF2's also tested for a magnet, and the other methods have spin only where it found one. Free molecules and solids were relaxed in rev-vdW-DF2 too, in cells and meshes of their own, and each method has one cutoff for them and the slab. Atoms count as bonded within 1.22 times the sum of their covalent radii plus 0.1 Å, and hollows of different stacking aren't told apart. Wavenumbers are with the slab held still, so by the reduced mass the stretch of a bond to one of its atoms is too low, by up to about half where that atom is much the lighter.", "search": "The learned potential PET-MAD relaxed 32 starts, which were made by docking it at random sites. Another learned potential relaxed 48 more starts. DFT relaxed 2 of the proposed structures.", "known_errors": ["Against 9 binding energies of H, O and small molecules on Ru, Rh and Ir, derived from measurements, the mean absolute error was 0.33 eV (29% of the mean size) in rev-vdW-DF2, 0.49 (43%) in r²SCAN+rVV10, 0.33 (29%) in optB88-vdW and 0.29 (25%) in RPBE. In rev-vdW-DF2, all of them were too strong. RPBE's error is mostly that of NH₃ and two alkanes, which it binds too weakly or not at all. In rev-vdW-DF2, 7 differences between them of over 0.2 eV (0.61 on average) were 25% off, and 100% had the right sign. So rev-vdW-DF2 missed our pass mark (0.2 eV and 25%, with differences under 50% off and 85% right in sign). Trends between faces are barely tested. No measured case had a halogen, a precursor or a large ligand, or was on Mo or a compound.", "A random 75 early fragments were searched again, about three times as hard and from another seed. In rev-vdW-DF2 that found a state over 0.1 eV lower (3% of a mean formation energy) in 6 of them, by at most 0.8 eV. The larger ones among them had had about 50 to 65 starts on PET-MAD, where later ones have 112."], "formation_energy_eV": {"reaction": "CH4(g) → C* + 2 H2(g)", "rev-vdW-DF2": 3.39, "r²SCAN+rVV10": 3.51, "optB88-vdW": 3.41, "RPBE": 3.6, "range": "0.21 eV, 6% of their mean size (0.12 eV without RPBE)", "signs": "agree"}, "in_rev-vdW-DF2": {"bonded": "C to 2 Pt and 2 Si", "bonds_to_the_slab_Å": {"C1–Si(s)": [1.82, 1.83], "C1–Pt(s)": [2.29, 2.33]}, "bader_charge_e": -1.64, "work_function_eV": {"clean": 5.07, "with_it": 5.03}, "d_band_centre_of_the_bonded_atoms_when_clean_eV": -3.4, "largest_move_of_a_slab_atom_Å": 0.16, "wavenumbers_cm-1": "245 408 787", "poses_and_their_eV_above_it_on_the_structures_mesh": [["C to 2 Pt and 2 Si", 0.0], ["C to 2 Pt and 2 Si", 0.47]], "structure_Å": "C1 0.00 0.00 0.59; Pt(s) -0.95 0.99 -1.25; Pt(s) 1.16 -1.16 -1.06; Si(s) -1.09 -1.34 0.02; Si(s) 1.23 1.20 -0.03"}, "run_times": ["a search for a fragment's poses with the learned potential PET-MAD (97 atoms): 58 s on 16 vCPUs (AMD EPYC).", "relaxations with a learned potential, and not DFT (97 atoms): 6 s on one shared H100.", "rev-vdW-DF2 relaxation of a slab, 3 runs (96 to 97 atoms): 43 to 363 s each on 16 vCPUs (AMD EPYC, Intel Xeon).", "rev-vdW-DF2 single point on a slab, with a search for lower electronic states, 3 runs (96 to 97 atoms): 43 to 395 s each on 16 vCPUs (AMD EPYC).", "r²SCAN+rVV10 single point on a slab, with a search for lower electronic states, 2 runs (96 to 97 atoms): 197 to 204 s each on 16 vCPUs (AMD EPYC, Intel Xeon).", "optB88-vdW single point on a slab, with a search for lower electronic states, 2 runs (96 to 97 atoms): 54 to 140 s each on 16 vCPUs (AMD EPYC, Intel Xeon).", "RPBE single point on a slab, with a search for lower electronic states, 2 runs (96 to 97 atoms): 36 to 134 s each on 16 vCPUs (AMD EPYC, Intel Xeon).", "rev-vdW-DF2 force constants of an adsorbate by finite differences in the DFT code (97 atoms): 197 s on 16 vCPUs (Intel Xeon)."]}